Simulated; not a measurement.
{"formula": "Sc2RhPt9", "space_group": "P4/mmm", "property": "orbital make-up of the electronic states", "method": {"name": "r²SCAN, with Löwdin's projections of the states", "program": "our DFT code", "known_error": "In our tests on 61 crystals, our DFT code and VASP agreed within 0.05 eV on a centre and 1 point on a share nine times in ten, but another choice of orbitals often changes a share by 10 to 60% of itself, and typically moves a centre by 0.1 eV, or by 0.3 for an early metal's d and 0.7 for a metal's p."}, "notes": ["Our DFT code projects the states on free atoms' orbitals, made orthogonal by Löwdin's method, and our own script averages over energy, so counts and shares are approximate.", "A shell's centre is the mean energy of the middle 80% of its filled states, over all its element's atoms, and its marks are the means around their 10% and 90% points. Its count includes its share of the bonds, so a formally empty shell has one too.", "Energies are from the Fermi level, and states are counted down to −12 eV, or −17 for Sc 3d. A shell may have gaps between its marks, so its centre is a mean and needn't be a level. Weight in a distant band can pull a mark far out, and the centre too.", "Densities of states are of both spins, and are converged to about 5%, except beside narrow peaks and in dips. Those at the Fermi level are averaged over about 0.1 eV, so beside a steep edge they take in its tail.", "The rest of the states lies in shells that aren't named, such as most elements' outer s, or in no orbital, as between the atoms. Most metals' empty p shells aren't projected on, so their neighbours' counts and shares take in part of that weight.", "The d shell of Sc is wide enough to take in part of the neighbours' states, so its weight in the filled states and at the Fermi level can be too high.", "These states are calculated without spin–orbit coupling, which would split Pt 5d.", "The remaining notes are on the crystal's structure and ground state.", "The magnetic orders were compared without spin–orbit coupling, which is strong on Rh, and can change which is lowest.", "r²SCAN can give a metal moments that are too large, or that the real one lacks, and can choose the wrong order."], "structure": {"cell": {"a": 3.953, "c": 11.93}, "sites": [["Sc", "2g", 0, 0, 0.3327], ["Rh", "1a", 0, 0, 0], ["Pt", "1c", 0.5, 0.5, 0], ["Pt", "2e", 0, 0.5, 0.5], ["Pt", "2h", 0.5, 0.5, 0.3322], ["Pt", "4i", 0, 0.5, 0.1641]], "relaxed_in": "r²SCAN", "starting_structure": "a calculated one from the Alexandria database"}, "values": {"filled_shells": {"Sc 3d": {"electrons_per_atom": 1.8, "centre_eV": -3.29, "lower_mark_eV": -6.0, "upper_mark_eV": -0.8}, "Rh 4d": {"electrons_per_atom": 8.2, "centre_eV": -2.66, "lower_mark_eV": -5.7, "upper_mark_eV": -0.5}, "Pt 5d": {"electrons_per_atom": 8.9, "centre_eV": -3.49, "lower_mark_eV": -5.8, "upper_mark_eV": -1.1}}, "states_at_the_fermi_level_per_eV_per_atom": 0.88, "mean_states_per_eV_per_atom_in_ranges_from_the_fermi_level": {"−1.5 to 0 eV": 0.93, "−0.3 to 0 eV": 0.92, "0 to 0.3 eV": 0.89, "0 to 1.5 eV": 0.4}, "shares_at_the_fermi_level_percent": {"Pt 5d": 71, "Rh 4d": 16, "Sc 3d": 4, "the rest": 9}, "states_at_the_fermi_level_per_eV_per_atom_of_its_element": {"Sc 3d": 0.22, "Rh 4d": 1.7, "Pt 5d": 0.83}}, "ground_state": {"method": "r²SCAN", "program": "our DFT code", "energy_above_hull_meV_per_atom": 28, "magnetic_order": "ferromagnetic"}, "notes_on_the_results": {"notes": ["Within 1.5 eV of the Fermi level the density of states, per eV and atom and averaged over about 0.1 eV, is highest (1.10) at −1.35 eV. Within 1.5 eV of the Fermi level it is lowest (0.12) at +1.45 eV."]}, "run_times": {"this_property": ["Our DFT code, r²SCAN single point with density of states (12 atoms, 243 k-points, 1,734-point k-mesh for the density of states, spin-polarised): 32 s on 16 vCPUs (AMD EPYC)."]}}